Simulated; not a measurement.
{"formula": "CsCrP2S7", "space_group": "C2", "property": "altermagnetism and spin splitting", "method": {"name": "r²SCAN", "program": "dft", "known_error": "Its classing of a given order agreed with a second analysis for all 137 antiferromagnets in our tests, so it is as sure as the calculated order and structure."}, "notes": ["In the calculated order, spins are opposed in all of the Cr–Cr pairs at 6.48 Å and in none at 6.95 Å. The real crystal's pattern can be another.", "The remaining notes are on the crystal's structure and ground state.", "r²SCAN can choose the wrong magnetic order, or give one to a crystal that really has none."], "caution": "The crystal's structure or ground state is in some doubt; see the notes after the results.", "structure": {"cell": {"a": 8.635, "b": 9.656, "c": 6.95, "beta": 96.97}, "sites": [["Cs", "2a", 0, 0, 0], ["Cr", "2b", 0, 0.589, 0.5], ["P", "4c", 0.2007, 0.2411, 0.5715], ["S", "2b", 0, 0.1116, 0.5], ["S", "4c", 0.1419, 0.4149, 0.706], ["S", "4c", 0.1621, 0.618, 0.2425], ["S", "4c", 0.1805, 0.7591, 0.6606]], "relaxed_in": "r²SCAN", "starting_structure": "a measured one from the Crystallography Open Database"}, "values": {"is_altermagnet": false, "largest_spin_moment_within_a_sphere_μB": 2.73}, "ground_state": {"method": "r²SCAN", "program": "dft", "energy_above_hull_meV_per_atom": 0, "magnetic_order": "antiferromagnetic"}, "notes_on_the_results": {"notes": ["It isn't an altermagnet, since a translation takes one spin's atoms to the other's, which makes the two spins' bands the same at every k-point. None of the orders that were searched is one.", "The remaining notes are on the crystal's structure and ground state.", "Without a U, the gap in r²SCAN of a compound with moments on an open d shell can be several times too narrow."]}}